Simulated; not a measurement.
{"material": "amorphous SiO₂/largely crystalline HfO₂ with an oxide layer of 50% B and 50% Ca", "family": "dipole layers between amorphous silica and largely crystalline hafnia", "design": {"dopant": "Ca", "codopant": "B", "share": 50}, "added_cations_1e14_per_cm2": {"B": 3.63, "Ca": 3.63}, "method": "Learned potentials made this structure. NEP89 quenched the two films, and PET-MAD relaxed them, and then, with every mass set to 25 u, melted the middle of the stack at 5000 K, held it at 3200 K for 4.5 ps, cooled it to 1400 K in 9 ps and then to 100 K, and relaxed it. r²SCAN at 500 eV (PAW, Γ point, dipole correction) then relaxed it for up to 12 steps, towards 0.12 eV/Å. Atoms tagged 0 stayed where the potentials put them, and those tagged 2 moved as one body. The undoped stacks' and crystalline oxides' values were calculated beforehand in the DFT code, with the same PAW files. A threshold shift is the vacuum step of a blank, which is the same stack with a layer of HfO₂, less this stack's.", "check_against_measurements": "This method missed its check: for six elements, differences between mean shifts were 0.32 V off, where 0.25 was allowed and predicting no change gives 0.44. That supports a large change's direction, and not its size. The other quantities are unchecked. No measured shift was compared for B. No measured shift was compared for Ca.", "limits": "There is no silicon channel, gate metal or fixed charge, and the layer was put at the interface by hand. The potentials have no explicit long-range electrostatics. PET-MAD's energies favour large dipoles more than r²SCAN's do, so it probably exaggerates differences between layers. The slab's free faces can set its gap. The melt's height is fixed by an assumed volume for each oxide, which the added thickness mostly repeats.", "note": "This is one small glass. Its step scatters from glass to glass by 0.6 to 1.2 V, depending on the layer, so only the mean of many is a prediction. A state's shares are as the DFT code divides it among the atoms, and another division would give other shares.", "zero_of_the_shifts": "The blank only adds HfO₂ to HfO₂, which should shift nothing, yet its vacuum step lies 0.26 ± 0.05 V from that of the stack with no layer, for an unknown cause. So the zero of these shifts is unsure by about that much, and those from the blank were mostly more negative than the measured ones.", "threshold_shift_of_all_cells_V": {"mean": -0.657, "standard_error": 0.076, "cells": 128, "mean_from_the_stack_with_no_layer": -0.392}, "r2SCAN": {"vacuum_step_hafnia_less_silica_eV": -0.684, "slab_gap_eV": 4.317, "highest_filled_state_shares": {"O": 0.95, "Si": 0.0, "Hf": 0.05, "B": 0.0, "Ca": 0.0}, "lowest_empty_state_shares": {"O": 0.38, "Si": 0.0, "Hf": 0.61, "B": 0.0, "Ca": 0.01}, "threshold_shift_V": -0.419, "largest_force_left_eV_per_angstrom": 0.063, "dopants": {"B": {"effective_coordination_number": 2.92, "oxygen_bond_angstrom": 1.372, "share_of_its_oxygens_on_Si": 0.25, "share_of_its_oxygens_on_Hf": 0.58}, "Ca": {"effective_coordination_number": 5.71, "oxygen_bond_angstrom": 2.369, "share_of_its_oxygens_on_Si": 0.35, "share_of_its_oxygens_on_Hf": 0.7}}, "Si_O_Si_bridges": 43, "oxygens_on_one_Si": 10, "O_O_bonds": 0}, "structure_from_the_learned_potentials": {"cell_angstrom": [10.5, 10.5, 29.0], "elements": "O Si O Si O O Si Si O Si O Si O O O O Si O O O O Si Si O O O Si O O O O O Si O O O O Si O O O O Si O O Si Si Si O O O Si O O Si O O O O O O Si Si O O O O O Si Si Si Si O O O O O Hf O Hf O Hf O O O O Hf O O O Hf O O O Hf Hf O O O O O Hf O O O Hf O O O O O Hf Hf Hf Hf Hf Hf O O Hf O O O O Hf Hf O Hf O O Hf O Hf O O O O Hf Hf Hf O O O O B Ca O O O Ca O Ca O O O B B O B O Ca O", "tags": "110001111000001110101000011001101010100010010100000011001001111111111100121211121111221212211211111221221222122112122122212212122222111122121211111111111111111111", "positions_angstrom": [[2.26, 10.33, 13.133], [5.845, 1.562, 13.006], [5.775, 4.204, 5.737], [0.482, 7.724, 6.38], [7.397, 4.171, 7.747], [2.98, 3.534, 10.048], [5.789, 0.815, 10.124], [4.263, 8.16, 12.206], [6.343, 3.074, 12.663], [7.151, 4.893, 6.3], [1.87, 5.605, 8.616], [2.647, 4.184, 8.626], [4.549, 8.046, 6.638], [10.038, 4.964, 7.612], [6.606, 2.188, 9.725], [6.544, 5.196, 10.874], [6.249, 6.642, 10.115], [0.224, 9.252, 5.836], [7.564, 7.618, 9.903], [6.677, 8.81, 7.751], [5.226, 1.002, 11.619], [1.114, 0.074, 6.288], [10.056, 5.0, 5.98], [2.691, 8.866, 8.541], [0.391, 0.531, 7.657], [1.642, 4.759, 11.842], [2.93, 3.824, 11.619], [0.072, 7.45, 7.956], [1.223, 1.496, 5.507], [10.337, 5.953, 10.189], [0.558, 1.534, 12.19], [8.544, 4.627, 5.476], [3.211, 9.844, 9.782], [0.797, 4.043, 5.5], [2.891, 2.394, 12.389], [3.434, 2.932, 5.791], [6.903, 10.124, 10.139], [5.918, 7.465, 7.269], [4.088, 4.281, 7.89], [10.306, 6.548, 5.498], [4.991, 9.096, 13.264], [8.363, 1.619, 7.842], [0.286, 5.98, 8.636], [9.943, 3.551, 10.887], [2.669, 10.062, 6.342], [5.921, 4.583, 12.273], [9.507, 0.617, 8.464], [7.537, 9.067, 9.097], [5.611, 6.534, 8.561], [2.092, 7.518, 6.328], [8.942, 9.605, 8.569], [4.738, 3.371, 6.694], [8.525, 1.723, 12.14], [9.835, 1.144, 9.925], [7.131, 2.637, 8.231], [1.788, 3.089, 7.754], [3.659, 5.085, 17.809], [5.706, 2.26, 7.464], [6.842, 6.506, 6.332], [3.282, 7.156, 13.019], [4.538, 0.19, 9.28], [9.845, 1.994, 11.268], [2.939, 6.692, 14.553], [5.46, 7.356, 11.362], [4.29, 4.542, 12.147], [3.467, 8.793, 10.963], [6.311, 5.343, 13.68], [2.256, 0.471, 10.482], [2.062, 0.965, 12.05], [0.057, 4.936, 11.458], [1.808, 2.898, 6.116], [3.081, 8.616, 6.976], [7.061, 8.022, 15.548], [1.998, 9.061, 23.52], [0.717, 2.972, 18.486], [5.498, 9.059, 23.516], [5.452, 5.344, 19.863], [0.435, 6.913, 19.401], [9.01, 5.69, 19.724], [3.749, 2.662, 23.082], [2.128, 0.202, 19.821], [3.81, 9.62, 19.067], [0.311, 0.064, 17.821], [7.453, 3.444, 18.592], [3.751, 4.131, 21.691], [7.251, 4.13, 21.7], [4.1, 3.424, 14.965], [2.007, 6.618, 23.464], [7.111, 8.619, 18.157], [0.248, 4.134, 21.703], [7.248, 2.657, 23.087], [9.082, 0.462, 19.762], [4.854, 7.832, 18.95], [8.998, 6.617, 23.471], [3.592, 6.314, 19.426], [1.727, 4.192, 17.289], [0.352, 4.289, 15.837], [0.661, 5.868, 17.796], [2.271, 7.955, 19.239], [2.002, 3.81, 23.512], [7.252, 1.405, 21.5], [5.554, 7.919, 16.928], [3.757, 6.659, 21.506], [0.241, 1.408, 21.505], [5.821, 4.181, 15.773], [5.501, 5.248, 21.988], [0.246, 9.38, 21.706], [7.251, 6.658, 21.509], [1.508, 9.958, 15.795], [3.747, 9.379, 21.699], [8.996, 3.808, 23.52], [5.666, 4.262, 18.092], [10.095, 5.794, 14.745], [3.75, 7.91, 23.093], [0.48, 1.257, 19.402], [0.248, 7.913, 23.1], [8.998, 5.249, 21.996], [9.316, 8.17, 19.215], [5.5, 1.365, 23.452], [7.249, 7.91, 23.096], [3.747, 1.404, 21.5], [5.43, 0.008, 19.864], [7.251, 9.377, 21.702], [5.5, 6.615, 23.466], [8.728, 9.803, 17.974], [0.247, 2.661, 23.09], [7.452, 0.752, 17.671], [5.5, 10.493, 21.983], [0.251, 6.66, 21.514], [8.996, 9.061, 23.524], [1.997, 10.497, 21.989], [5.496, 3.807, 23.513], [7.509, 7.007, 19.373], [2.978, 2.826, 16.332], [8.11, 4.718, 15.193], [1.89, 5.396, 19.962], [1.997, 1.369, 23.457], [8.997, 10.497, 21.99], [6.764, 1.616, 19.248], [2.002, 5.25, 21.99], [4.431, 9.647, 17.189], [8.995, 1.366, 23.463], [3.103, 5.082, 14.684], [9.654, 9.601, 16.128], [8.296, 0.577, 12.848], [7.183, 8.597, 13.216], [1.316, 6.972, 14.699], [9.062, 6.787, 16.386], [9.866, 5.398, 12.81], [3.608, 10.103, 14.949], [3.975, 7.428, 15.608], [9.02, 4.67, 17.495], [9.019, 9.972, 12.889], [8.956, 7.533, 14.22], [7.045, 0.575, 13.497], [6.834, 4.748, 14.876], [8.35, 7.504, 15.475], [4.773, 1.638, 14.217], [0.417, 10.046, 16.521], [5.095, 2.477, 18.666], [0.323, 9.151, 13.976], [6.651, 6.143, 17.719]]}, "structure_after_r2SCAN": {"cell_angstrom": [10.5, 10.5, 29.0], "elements": "O Si O Si O O Si Si O Si O Si O O O O Si O O O O Si Si O O O Si O O O O O Si O O O O Si O O O O Si O O Si Si Si O O O Si O O Si O O O O O O Si Si O O O O O Si Si Si Si O O O O O Hf O Hf O Hf O O O O Hf O O O Hf O O O Hf Hf O O O O O Hf O O O Hf O O O O O Hf Hf Hf Hf Hf Hf O O Hf O O O O Hf Hf O Hf O O Hf O Hf O O O O Hf Hf Hf O O O O B Ca O O O Ca O Ca O O O B B O B O Ca O", "tags": "110001111000001110101000011001101010100010010100000011001001111111111100121211121111221212211211111221221222122112122122212212122222111122121211111111111111111111", "positions_angstrom": [[2.22, 10.377, 12.999], [5.795, 1.566, 12.947], [5.775, 4.204, 5.737], [0.482, 7.724, 6.38], [7.397, 4.171, 7.747], [2.95, 3.54, 10.053], [5.769, 0.82, 10.081], [4.24, 8.188, 12.147], [6.233, 3.096, 12.605], [7.151, 4.893, 6.3], [1.87, 5.605, 8.616], [2.647, 4.184, 8.626], [4.549, 8.046, 6.638], [10.038, 4.964, 7.612], [6.608, 2.189, 9.718], [6.524, 5.188, 10.8], [6.248, 6.649, 10.098], [0.224, 9.252, 5.836], [7.567, 7.626, 9.904], [6.677, 8.81, 7.751], [5.164, 1.015, 11.556], [1.114, 0.074, 6.288], [10.056, 5.0, 5.98], [2.691, 8.866, 8.541], [0.391, 0.531, 7.657], [1.582, 4.814, 11.816], [2.889, 3.912, 11.607], [0.072, 7.45, 7.956], [1.223, 1.496, 5.507], [10.316, 6.036, 10.171], [0.601, 1.696, 12.104], [8.544, 4.627, 5.476], [3.214, 9.899, 9.735], [0.797, 4.043, 5.5], [2.906, 2.495, 12.432], [3.434, 2.932, 5.791], [6.88, 10.122, 10.133], [5.918, 7.465, 7.269], [4.088, 4.281, 7.89], [10.306, 6.548, 5.498], [4.967, 9.128, 13.194], [8.363, 1.619, 7.842], [0.286, 5.98, 8.636], [9.967, 3.604, 10.701], [2.669, 10.062, 6.342], [5.886, 4.619, 12.204], [9.507, 0.617, 8.464], [7.537, 9.067, 9.097], [5.611, 6.534, 8.561], [2.092, 7.518, 6.328], [8.942, 9.605, 8.569], [4.738, 3.371, 6.694], [8.556, 1.893, 12.125], [9.818, 1.129, 9.929], [7.131, 2.637, 8.231], [1.788, 3.089, 7.754], [3.556, 5.199, 17.55], [5.706, 2.26, 7.464], [6.842, 6.506, 6.332], [3.217, 7.185, 12.889], [4.546, 0.212, 9.193], [9.854, 2.081, 11.2], [2.816, 6.74, 14.415], [5.438, 7.368, 11.315], [4.251, 4.645, 12.087], [3.479, 8.86, 10.91], [6.314, 5.409, 13.557], [2.296, 0.577, 10.409], [2.073, 1.058, 11.977], [0.003, 4.969, 11.395], [1.808, 2.898, 6.116], [3.081, 8.616, 6.976], [6.973, 8.153, 15.3], [1.879, 9.258, 23.2], [0.543, 3.18, 18.233], [5.379, 9.256, 23.196], [5.348, 5.52, 19.56], [0.335, 7.075, 19.063], [8.914, 5.837, 19.407], [3.63, 2.859, 22.762], [1.986, 0.383, 19.493], [3.68, 9.784, 18.793], [0.138, 0.342, 17.463], [7.32, 3.59, 18.365], [3.632, 4.328, 21.371], [7.131, 4.327, 21.38], [3.948, 3.409, 14.732], [1.888, 6.815, 23.144], [6.99, 8.776, 17.908], [0.129, 4.331, 21.383], [7.128, 2.854, 22.766], [8.944, 0.629, 19.448], [4.73, 8.005, 18.684], [8.878, 6.814, 23.151], [3.485, 6.48, 19.122], [1.655, 4.32, 17.036], [0.28, 4.302, 15.595], [0.596, 6.024, 17.448], [2.143, 8.118, 18.922], [1.883, 4.007, 23.192], [7.133, 1.602, 21.18], [5.46, 8.065, 16.676], [3.637, 6.856, 21.186], [0.122, 1.605, 21.185], [5.686, 4.193, 15.556], [5.382, 5.446, 21.668], [0.127, 9.577, 21.386], [7.132, 6.855, 21.189], [1.405, 9.998, 15.586], [3.628, 9.576, 21.379], [8.877, 4.006, 23.2], [5.542, 4.395, 17.81], [9.971, 5.836, 14.625], [3.63, 8.108, 22.773], [0.34, 1.437, 19.095], [0.129, 8.11, 22.78], [8.879, 5.447, 21.676], [9.216, 8.324, 18.899], [5.38, 1.563, 23.132], [7.129, 8.107, 22.776], [3.628, 1.602, 21.18], [5.313, 0.175, 19.561], [7.131, 9.574, 21.382], [5.381, 6.812, 23.146], [8.6, 9.96, 17.681], [0.128, 2.859, 22.77], [7.319, 0.895, 17.342], [5.38, 10.69, 21.663], [0.131, 6.857, 21.194], [8.877, 9.258, 23.204], [1.878, 10.694, 21.669], [5.377, 4.004, 23.193], [7.402, 7.138, 19.053], [2.86, 2.855, 16.124], [8.019, 4.702, 15.104], [1.772, 5.567, 19.637], [1.877, 1.567, 23.137], [8.878, 10.694, 21.67], [6.634, 1.747, 18.933], [1.882, 5.447, 21.67], [4.339, 9.806, 16.939], [8.875, 1.564, 23.143], [2.998, 5.135, 14.591], [9.544, 9.677, 15.853], [8.299, 0.68, 12.711], [7.166, 8.695, 12.994], [1.194, 7.011, 14.494], [8.899, 6.853, 16.191], [9.722, 5.358, 12.708], [3.517, 10.144, 14.822], [3.807, 7.528, 15.456], [8.996, 4.636, 17.342], [9.017, 10.072, 12.636], [8.874, 7.595, 14.01], [7.05, 0.621, 13.355], [6.75, 4.76, 14.755], [8.238, 7.587, 15.254], [4.751, 1.592, 14.165], [0.285, 10.172, 16.248], [4.965, 2.611, 18.337], [0.256, 9.166, 13.772], [6.469, 6.311, 17.413]]}, "run_times": ["melt and quench of 2 cells with the learned potential PET-MAD, 64 runs (162 atoms): 2,116 to 6,489 s each on 4 vCPUs (AMD EPYC, Intel Xeon).", "r²SCAN relaxation, 128 runs (162 atoms): 113 to 1,052 s each on 16 vCPUs (AMD EPYC, Intel Xeon).", "HSE06 single point, 4 runs (162 atoms): 430 to 796 s each on 16 vCPUs (AMD EPYC, Intel Xeon)."]}